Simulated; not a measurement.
{"formula": "AgAuCr2Se4", "space_group": "P-6m2", "property": "Bader charges", "method": {"name": "r²SCAN, with Bader's analysis of the density", "program": "our DFT code", "known_error": "In our tests on over 100 crystals, our DFT code's and VASP's mean charges of an element differed by 0.01 e in the median, and by about 0.3 e at most, in perchlorates, where our DFT code's match a calculation with all the electrons."}, "notes": ["Sites are numbered by element in the order of the structure's list, and are given only where an element's atoms differ by 0.05 e or more.", "A Bader charge is not an oxidation state: in a salt it's usually smaller, and in an alloy it also counts how the atoms share the space.", "Our own script averages the atoms' charges, and gives any maximum of the density on a bond between two like atoms of a non-metal or metalloid to those atoms.", "The values leave out spin–orbit coupling.", "The remaining notes are on the crystal's structure and ground state.", "With spin–orbit coupling a gap in r²SCAN is usually too narrow, so it needn't be nearer the real one than the gap without.", "r²SCAN can choose the wrong magnetic order, or give one to a crystal that really has none."], "caution": "The crystal's structure or ground state is in some doubt; see the notes after the results.", "structure": {"cell": {"a": 3.72, "c": 15.119}, "sites": [["Ag", "1a", 0, 0, 0], ["Au", "1d", "1/3", "2/3", 0.5], ["Cr", "2i", "2/3", "1/3", 0.2526], ["Se", "2g", 0, 0, 0.1638], ["Se", "2h", "1/3", "2/3", 0.3403]], "relaxed_in": "r²SCAN", "starting_structure": "a calculated one from the Open Quantum Materials Database"}, "values": {"mean_charges_e": {"Ag": 0.28, "Au": 0.07, "Cr": 1.27, "Se": -0.72}, "charges_of_unlike_sites_e": {"Se1": -0.78, "Se2": -0.67}, "mean_basin_volumes_Å3": {"Ag": 27.5, "Au": 29.0, "Cr": 10.6, "Se": 25.9}}, "ground_state": {"method": "r²SCAN", "program": "our DFT code", "energy_above_hull_meV_per_atom": 10, "magnetic_order": "antiferromagnetic"}, "notes_on_the_results": {"notes": ["The remaining notes are on the crystal's structure and ground state.", "Without a U, the gap in r²SCAN of a compound with moments on an open d shell can be several times too narrow."]}, "run_times": {"this_property": ["Our DFT code, r²SCAN single point with Bader charges (8 atoms, 300 k-points, spin-polarised): 66 s on 4 vCPUs (AMD EPYC)."]}}